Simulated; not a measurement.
{"formula": "LaPt2Sn", "space_group": "P6_3/mmc", "property": "orbital make-up of the electronic states", "method": {"name": "r²SCAN, with Löwdin's projections of the states", "program": "our DFT code", "known_error": "In our tests on 61 crystals, our DFT code and VASP agreed within 0.05 eV on a centre and 1 point on a share nine times in ten, but another choice of orbitals often changes a share by 10 to 60% of itself, and typically moves a centre by 0.1 eV, or by 0.3 for an early metal's d and 0.7 for a metal's p."}, "notes": ["Our DFT code projects the states on free atoms' orbitals, made orthogonal by Löwdin's method, and our own script averages over energy, so counts and shares are approximate.", "A shell's centre is the mean energy of the middle 80% of its filled states, over all its element's atoms, and its marks are the means around their 10% and 90% points. Its count includes its share of the bonds, so a formally empty shell has one too.", "Energies are from the Fermi level, and states are counted down to −12 eV, or −17 for La 5d, Sn 5s and Sn 5p. A shell may have gaps between its marks, so its centre is a mean and needn't be a level. Weight in a distant band can pull a mark far out, and the centre too.", "Densities of states are of both spins, and are converged to about 5%, except beside narrow peaks and in dips. Those at the Fermi level are averaged over about 0.1 eV, so beside a steep edge they take in its tail.", "The rest of the states lies in shells that aren't named, such as most elements' outer s, or in no orbital, as between the atoms. Most metals' empty p shells aren't projected on, so their neighbours' counts and shares take in part of that weight.", "The d shell of La is wide enough to take in part of the neighbours' states, so its weight in the filled states and at the Fermi level can be too high.", "The f shell of La is empty in the free atom, so its count is mixed in from other states, and its weight in the filled states and at the Fermi level depends much on the projection.", "These states are calculated without spin–orbit coupling, which would split Pt 5d and Sn 5p."], "values": {"filled_shells": {"La 5d": {"electrons_per_atom": 2.1, "centre_eV": -2.92, "lower_mark_eV": -6.7, "upper_mark_eV": -0.5}, "La 4f": {"electrons_per_atom": 0.2, "centre_eV": -2.29, "lower_mark_eV": -4.6, "upper_mark_eV": -0.3}, "Pt 5d": {"electrons_per_atom": 9.0, "centre_eV": -3.3, "lower_mark_eV": -4.9, "upper_mark_eV": -1.9}, "Sn 5s": {"electrons_per_atom": 1.4, "centre_eV": -8.17, "lower_mark_eV": -9.4, "upper_mark_eV": -2.3}, "Sn 5p": {"electrons_per_atom": 2.8, "centre_eV": -3.56, "lower_mark_eV": -6.2, "upper_mark_eV": -0.4}}, "states_at_the_fermi_level_per_eV_per_atom": 0.5, "mean_states_per_eV_per_atom_in_ranges_from_the_fermi_level": {"−1.5 to 0 eV": 0.47, "−0.3 to 0 eV": 0.52, "0 to 0.3 eV": 0.51, "0 to 1.5 eV": 0.5}, "shares_at_the_fermi_level_percent": {"Sn 5p": 32, "La 5d": 26, "Pt 5d": 20, "La 4f": 4, "Sn 5s": 2, "the rest": 17}, "states_at_the_fermi_level_per_eV_per_atom_of_its_element": {"La 5d": 0.52, "La 4f": 0.072, "Pt 5d": 0.2, "Sn 5s": 0.037, "Sn 5p": 0.63}}, "structure": {"cell": {"a": 4.605, "c": 9.662}, "sites": [["La", "2c", "1/3", "2/3", 0.25], ["Pt", "4f", "1/3", "2/3", 0.5768], ["Sn", "2a", 0, 0, 0]], "relaxed_in": "r²SCAN", "starting_structure": "a calculated one from the Open Quantum Materials Database"}, "ground_state": {"method": "r²SCAN", "program": "our DFT code", "energy_above_hull_meV_per_atom": 55, "magnetic_order": "none"}, "notes_on_the_results": {"notes": ["Within 1.5 eV of the Fermi level the density of states, per eV and atom and averaged over about 0.1 eV, is highest (0.67) at +0.70 eV. Within 1.5 eV of the Fermi level it is lowest (0.31) at the upper end of that range."]}, "run_times": {"this_property": ["Our DFT code, r²SCAN single point with density of states (8 atoms, 324 k-points, 2,023-point k-mesh for the density of states): 48 s on 4 vCPUs (Intel Xeon)."]}}